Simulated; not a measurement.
{"formula": "La2CuZnAs2O2", "space_group": "P-4m2", "property": "plasma frequency and Fermi velocity", "method": {"name": "r²SCAN", "program": "The DFT code and BoltzTraP2 26.3.1", "known_error": "In our tests on 28 metals, its plasma frequencies missed the measured ones by 13% in the median and were mostly too high, most of all in the magnets Fe and FeSn, at 1.7 and 2.6 times the measured."}, "notes": ["BoltzTraP2 interpolated the bands from 135 irreducible k-points. The sums over the Fermi surface are at 300 K, without spin–orbit coupling. The plasma frequency is Drude's, unscreened. All electrons are taken to have one mean free path λ, which isn't calculated. Correlations that make electrons heavier are left out.", "The remaining notes are on the crystal's structure and ground state.", "r²SCAN binds monovalent Cu in oxides too weakly against divalent Cu and the metal, by about 0.1 eV for each Cu atom in our test against measurement. So it makes Cu₂O unstable against CuO and Cu, though the real one is stable."], "structure": {"cell": {"a": 4.04, "c": 9.112}, "sites": [["La", "2g", 0, 0.5, 0.364], ["Cu", "1a", 0, 0, 0], ["Zn", "1b", 0.5, 0.5, 0], ["As", "2g", 0, 0.5, 0.8365], ["O", "1c", 0.5, 0.5, 0.5], ["O", "1d", 0, 0, 0.5]], "relaxed_in": "r²SCAN", "starting_structure": "a calculated one from the Open Quantum Materials Database"}, "values": {"plasma_frequency_eV": 2.62, "rms_fermi_velocity_1e5_m_per_s": 4.32, "resistivity_times_mean_free_path_1e-16_ohm_m2": 32.2, "lowest_plasma_frequency_eV": 1.11, "highest_plasma_frequency_eV": 3.11, "resistivity_times_mean_free_path_along_best_axis_1e-16_ohm_m2": 23.2, "resistivity_times_mean_free_path_along_worst_axis_1e-16_ohm_m2": 146}, "ground_state": {"method": "r²SCAN", "program": "dft", "energy_above_hull_meV_per_atom": 11, "magnetic_order": "none"}, "notes_on_the_results": {"notes": ["The plasma frequency is 3.11 eV in the ab plane and 1.11 along c, with a root mean square of 2.62. On their own k-mesh, these sums have 0.26 states per eV and atom at the Fermi level.", "The resistivity times λ is 23.2 × 10⁻¹⁶ Ω m² in the ab plane and 146 along c, with a harmonic mean of 32.2."]}, "run_times": {"this_property": ["r²SCAN single point with band energies, 2 runs (8 atoms, 294 k-points): 29 s (bands at 60 k-points) and 40 s (bands at 135 k-points) on 4 vCPUs (AMD EPYC).", "r²SCAN single point with band energies (8 atoms, 294 k-points, bands at 320 k-points): 18 s on 16 vCPUs (AMD EPYC).", "BoltzTraP2, band interpolation and Boltzmann transport, 2 runs (8 atoms, 3 bands): 3 s (60 irreducible k-points) and 3 s (135 irreducible k-points) on 4 vCPUs (AMD EPYC).", "Together these used 9.8 vCPU-minutes."]}}